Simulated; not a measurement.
{"formula": "Cs2In2(Te4O10)(TeO3)2", "space_group": "P-1", "property": "relaxed structure and ground state", "method": {"name": "vdW-DF3-opt2", "program": "VASP 6.6.1", "in_general": "The crystal is relaxed with density functional theory in VASP, a plane-wave PAW code, using vdW-DF3-opt2, a nonlocal van der Waals functional, with spin. DFT starts from a learned potential's guess (PET-MAD or PET-OMat) where that lies near the starting structure, and from the starting structure too where the guess goes far. A few collinear magnetic orders are tried wherever a moment survives, and the relaxation keeps the starting symmetry unless such an order lowers it. All this is at 0 K, for perfectly ordered crystals, without zero-point energy, spin–orbit coupling or a Hubbard U. VASP gives the energies, forces and stresses, and our own optimiser moves the atoms and the cell, with the stress corrected for the finite cutoff."}, "notes": ["Its formula, as written here, counts as 2 formula units."], "structure": {"cell": {"a": 5.831, "b": 7.733, "c": 11.24, "alpha": 79.55, "beta": 89.35, "gamma": 68.88}, "sites": [["Cs", "2i", 0.1712, 0.6102, 0.3384], ["In", "1a", 0, 0, 0], ["In", "1f", 0.5, 0, 0.5], ["Te", "2i", 0.0765, 0.8297, 0.652], ["Te", "2i", 0.2303, 0.5007, 0.9198], ["Te", "2i", 0.4815, 0.0344, 0.1618], ["O", "2i", 0.1139, 0.4535, 0.1059], ["O", "2i", 0.168, 0.2284, 0.4229], ["O", "2i", 0.2081, 0.751, 0.9256], ["O", "2i", 0.2508, 0.5694, 0.7313], ["O", "2i", 0.249, 0.1312, 0.9118], ["O", "2i", 0.2643, 0.9019, 0.1574], ["O", "2i", 0.2813, 0.8199, 0.5195], ["O", "2i", 0.3819, 0.0681, 0.6769]], "relaxed_in": "vdW-DF3-opt2", "starting_structure": "a measured one from the Crystallography Open Database", "before_relaxation": {"space_group": "P-1", "cell": {"a": 5.808, "b": 7.746, "c": 11.288, "alpha": 79.55, "beta": 89.42, "gamma": 69.38}, "sites": [["Cs", "2i", 0.1813, 0.61, 0.3391], ["In", "1a", 0, 0, 0], ["In", "1f", 0.5, 0, 0.5], ["Te", "2i", 0.0766, 0.8259, 0.6523], ["Te", "2i", 0.2215, 0.5085, 0.9205], ["Te", "2i", 0.4861, 0.0241, 0.1659], ["O", "2i", 0.1107, 0.465, 0.1026], ["O", "2i", 0.1648, 0.2218, 0.4293], ["O", "2i", 0.184, 0.7561, 0.9228], ["O", "2i", 0.2338, 0.5731, 0.7342], ["O", "2i", 0.2395, 0.1287, 0.9023], ["O", "2i", 0.2743, 0.8955, 0.1481], ["O", "2i", 0.2936, 0.8137, 0.5306], ["O", "2i", 0.4068, 0.0767, 0.6727]]}}, "values": {"volume_Å3_per_atom": 17.85, "density_g_per_cm3": 5.43, "formation_energy_eV_per_atom": -1.401, "band_gap_eV": 2.96, "least_direct_gap_eV": 2.96, "magnetic_order": "none"}, "measured": ["Measured at 298 K: a = 5.808 Å, b = 7.746 Å, c = 11.288 Å, α = 79.55°, β = 89.42° and γ = 69.38° (Bae et al., Inorganic Chemistry, 2014; COD 4341257). The relaxed volume is 0.5% smaller. In the measured cell, the relaxed fractional coordinates put every atom within 0.19 Å of its measured place."], "notes_on_the_results": {"notes": ["Relaxed Cs₂In₂(Te₄O₁₀)(TeO₃)₂ (its formula unit is taken as CsInTe₃O₈): space group P-1, 26 atoms in the primitive cell, 17.85 Å³ per atom, 5.43 g/cm³", "Neighbours: Cs has 10 O at 2.94 to 3.79 Å [1 more O at 4.19 Å]. In1 and In2 have 6 O at 2.15 to 2.19 Å [InO₆ octahedron, angles 86 to 94°]. Te1 and Te3 have 3 O at 1.89 to 1.94 Å [TeO₃ trigonal pyramid]. Te2 has 4 O at 1.91 to 2.20 Å. O1 has 2 Te at 1.92 and 2.20 Å (102° apart) and 1 Cs at 3.14 Å. O2 and O7 have 1 Te at 1.89 Å, 1 In at 2.15 to 2.19 Å (Te–O–In 117 to 118°) and 2 Cs (1 at 2.94 to 3.03 and 1 at 3.46 to 3.79 Å). O3 has 1 Te at 1.91 Å and 1 In at 2.18 Å (Te–O–In 143°). O4 has 2 Te at 1.94 and 2.10 Å (118° apart) and 2 Cs at 3.30 and 3.39 Å. O5 and O8 have 1 Te at 1.90 to 1.92 Å, 1 In at 2.19 Å (Te–O–In 115 to 134°) and 1 Cs at 3.27 to 3.54 Å. O6 has 1 Te at 1.90 Å, 1 In at 2.19 Å (Te–O–In 116°) and 1 Cs at 2.95 Å. The shortest Cs–Te distance is 4.06 Å.", "Formation energy: −1.401 eV per atom, from bcc Cs (space group Im-3m), tetragonal In (space group I4/mmm), trigonal Te (space group P3_121) and O₂ molecules.", "Magnetism: no moments survive from a start with parallel spins.", "Band gap (vdW-DF3-opt2): 2.96 eV, direct, at the zone-boundary point k = (0.5, 0.5, 0.5). The conduction bands are as low at a point near k = (0.53, 0.34, 0.42), to within 0.01 eV. Here k is in the reciprocal axes of the conventional cell."]}, "run_times": {"this_calculation": ["The learned potential PET-MAD, first guess at the structure, which DFT may not use (26 atoms): 19 s on 4 vCPUs (Intel Xeon).", "VASP, vdW-DF3-opt2 single point, 2 runs (26 atoms): 2.4 min (12 k-points, spin-polarised, light settings) and 5.6 min (48 k-points) on 32 vCPUs (AMD EPYC).", "The learned potential PET-OMat, finite-difference Hessian to precondition DFT's relaxation (26 atoms): 17 s on 4 vCPUs (Intel Xeon).", "VASP, vdW-DF3-opt2 relaxation (26 atoms, 12 k-points, 6 steps): 9.0 min on 32 vCPUs (AMD EPYC).", "VASP, vdW-DF3-opt2 single point with band energies (26 atoms, 24 k-points, bands at 140 k-points): 13 min on 32 vCPUs (AMD EPYC).", "Together these used 16 vCPU-hours."]}}